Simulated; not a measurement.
{"formula": "Ca2CuO3", "space_group": "Immm", "property": "the elastic constants, and the bulk, shear and Young's moduli", "method": {"name": "small strains, starting from the crystal as relaxed in revTPSS", "program": "VASP 6.6.1", "run_in": "revTPSS", "as_run": ["VASP strained the relaxed crystal, in revTPSS."], "in_general": "The cell is strained slightly along each independent direction, its atoms are relaxed, and the elastic constants are read from the stresses, in the ground state's own method and magnetic order. The moduli are Hill's means for a dense polycrystal at 0 K. They say how a perfect crystal gives at first, and nothing of when it yields or breaks. Our DFT code, VASP or ABINIT gives the forces and stresses, and our own scripts fit the constants to them. Outside our DFT code they also relax the atoms, and they correct VASP's stress for its cutoff."}, "notes": ["VASP strained the relaxed crystal, in revTPSS."], "structure": {"cell": {"a": 3.246, "b": 3.797, "c": 12.129}, "sites": [["Ca", "4i", 0, 0, 0.3511], ["Cu", "2a", 0, 0, 0], ["O", "2d", 0.5, 0, 0.5], ["O", "4i", 0, 0, 0.1605]], "relaxed_in": "revTPSS", "starting_structure": "a measured one from the Crystallography Open Database"}, "values": {"bulk_modulus_in_GPa": null, "shear_modulus_in_GPa": null, "Young's_modulus_in_GPa": null}, "notes_on_the_results": {"notes": ["Stiffness: no result. A strained cell's calculation didn't finish."]}, "run_times": {"this_calculation": ["The learned potential PET-OMat, finite-difference Hessian to precondition DFT's relaxation (24 atoms): 11 s on 4 vCPUs (Intel Xeon).", "VASP, revTPSS relaxation in a fixed cell for the elastic constants, unfinished (24 atoms, 210 k-points, spin-polarised): 5.0 h on 32 vCPUs (AMD EPYC).", "Together these used 160 vCPU-hours."]}}